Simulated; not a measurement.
{"formula": "Fe5Co6Ir", "space_group": "Cmmm", "property": "relaxed structure and formation energy", "method": {"name": "r²SCAN", "program": "dft", "known_error": "On magnetic metals in our tests, it missed measured formation enthalpies by 0.08 eV per atom and volumes by 2% on average. Its competing phases and elements may have used any of our builds. Put on one zero, their energies agreed within 0.13 meV per atom in nine of ten, but about one magnetic run in fifty ended in another state."}, "notes": ["A learned potential took the relaxation's first steps, and DFT finished it. No distortion of lower symmetry was looked for, except any that an order of spins or orbitals brings, so the crystal may be unstable against one.", "The values with spin–orbit coupling rest on a further run, with no atom moved and the spins started along c. All the others leave it out.", "The hull is built from a list of measured and predicted phases of these elements, in the same method. Most of those were relaxed by a learned potential and then loosely by DFT, which in a few left the potential's cell as it was.", "In our tests the cohesive energies of 22 transition metals missed by 0.4 eV per atom on average, and a compound carries its elements' errors in proportion.", "The states at the Fermi level are averaged over about 0.1 eV.", "A label such as Fe1 counts that element's sites, in the structure's order.", "The formation energy is relative to ferromagnetic bcc Fe, ferromagnetic fcc Co (lower in r²SCAN than its usual form) and fcc Ir.", "Our list of phases has no other structure of this formula, so none was compared.", "r²SCAN puts the magnetic metals Cr, Fe and Co too low in energy beside many of their compounds, so one that has been made can seem unstable, most of all where that element is among its competing phases. In our tests, the formation energies of CoSb, Co₂P, Zr₂Co, HfCo₂, FeGe, FeSi and Cr₃Si lay about 0.1 to 0.2 eV per atom above measured ones, but those of Pt's alloys with Cr or Fe (CrPt₃, FePt, FePt₃ and Fe₃Pt) lay about as far below.", "The magnetic orders were compared without spin–orbit coupling, which is strong on Ir, and can change which is lowest.", "r²SCAN can give a metal moments that are too large, or that the real one lacks, and can choose the wrong order."], "structure": {"cell": {"a": 4.035, "b": 12.123, "c": 5.751}, "sites": [["Fe", "2a", 0, 0, 0], ["Fe", "4i", 0, 0.333, 0], ["Fe", "4j", 0, 0.3354, 0.5], ["Co", "4l", 0, 0.5, 0.2385], ["Co", "8n", 0, 0.1696, 0.2465], ["Ir", "2d", 0, 0, 0.5]], "relaxed_in": "r²SCAN", "before_relaxation": {"source": "a calculated one from the Alexandria database", "space_group": "Cmmm", "cell": {"a": 4.012, "b": 12.062, "c": 5.855}, "sites": [["Fe", "2a", 0, 0, 0], ["Fe", "4i", 0, 0.3332, 0], ["Fe", "4j", 0, 0.3378, 0.5], ["Co", "4l", 0, 0.5, 0.2312], ["Co", "8n", 0, 0.1706, 0.2436], ["Ir", "2d", 0, 0, 0.5]]}}, "values": {"formation_energy_eV_per_atom": -0.167, "energy_above_hull_meV_per_atom": 18, "cohesive_energy_eV_per_atom": 5.07, "band_gap_eV": 0.0, "states_at_fermi_level_per_eV_per_atom": 0.54, "unenhanced_sommerfeld_coefficient_mJ_per_K2_per_mol_of_atoms": 1.27, "density_g_per_cm3": 9.74, "volume_Å3_per_atom": 11.72, "magnetic_order": "ferromagnetic", "kind_of_order_is_decided_in_this_method": true, "net_moment_μB_per_formula_unit": 26.9, "formation_energy_with_spin_orbit_eV_per_atom": -0.168, "band_gap_with_spin_orbit_eV": 0.0, "states_at_fermi_level_with_spin_orbit_per_eV_per_atom": 0.56, "dimensions_of_bonding": 3, "is_polar": false, "nearest_neighbours_Å": {"Fe–Co": 2.44, "Co–Ir": 2.52}, "neighbours": {"Fe1": "8 Co (4 at 2.44 and 4 at 2.50 Å), 4 Fe at 2.86 Å and 2 Ir at 2.88 Å", "Fe2": "8 Co (2 at 2.44, 2 at 2.45 and 4 at 2.47 Å) and 6 Fe (2 at 2.85, 2 at 2.86 and 2 at 2.88 Å)", "Fe3": "8 Co (2 at 2.48, 4 at 2.49 and 2 at 2.50 Å), 2 Ir at 2.84 Å and 4 Fe (2 at 2.88 and 2 at 2.89 Å)", "Co1": "6 Fe (2 at 2.44, 2 at 2.45 and 2 at 2.50 Å), 2 Ir at 2.52 Å and 5 Co (1 at 2.74 and 4 at 2.88 Å)", "Co2": "7 Fe at 2.44 to 2.50 Å, 1 Ir at 2.52 Å and 6 Co at 2.81 to 2.92 Å", "Ir": "8 Co at 2.52 Å and 6 Fe (4 at 2.84 and 2 at 2.88 Å)"}, "lowest_mixture_of_other_formulas": [{"formula": "Fe3Co4", "space_group": "I4/mmm", "share_of_atoms": 0.667, "formation_energy_eV_per_atom": -0.189, "structure_is_from": "Alexandria"}, {"formula": "FeCo", "space_group": "Pm-3m", "share_of_atoms": 0.238, "formation_energy_eV_per_atom": -0.219, "structure_is_from": "the Materials Project"}, {"formula": "FeIr7", "space_group": "Fm-3m", "share_of_atoms": 0.095, "formation_energy_eV_per_atom": -0.071, "structure_is_from": "Alexandria"}], "energy_above_that_mixture_meV_per_atom": 18}, "run_times": {"relaxation_and_ground_state": ["The learned potential PET-OMat, first guess at the structure, which DFT may not use (12 atoms): 12 s on 4 vCPUs (AMD EPYC).", "r²SCAN single point, 2 runs (12 atoms): 24 s (72 k-points, spin-polarised) and 26 s (320 k-points, light settings) on 4 vCPUs (Intel Xeon).", "r²SCAN single point, 39 runs (spin-polarised): from 7 s (12 atoms, 384 k-points, light settings) to 75 s (24 atoms, 160 k-points, light settings) on 16 vCPUs, summing to 17 min.", "r²SCAN relaxation, 5 runs (spin-polarised): from 34 s (12 atoms, 270 k-points, 6 steps) to 1.9 min (48 atoms, 105 k-points, 8 steps) on 16 vCPUs, summing to 5.7 min.", "r²SCAN single point with band energies (12 atoms, 576 k-points, bands at 261 k-points, spin-polarised): 66 s on 16 vCPUs (Intel Xeon).", "r²SCAN single point with density of states (12 atoms, 144 k-points, 1,152-point k-mesh for the density of states, spin-polarised): 37 s on 16 vCPUs (Intel Xeon).", "r²SCAN+SOC single point with density of states (12 atoms, 144 k-points, 1,152-point k-mesh for the density of states): 88 s on 16 vCPUs (Intel Xeon).", "Together these used 7.1 vCPU-hours."]}}